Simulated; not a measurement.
{"formula": "Ba2ScHfS6", "space_group": "Fm-3m", "property": "Bader charges", "method": {"name": "r²SCAN+rVV10, with Bader's analysis of the density", "program": "our DFT code", "known_error": "In our tests on over 100 crystals, our DFT code's and VASP's mean charges of an element differed by 0.01 e in the median, and by about 0.3 e at most, in perchlorates, where our DFT code's match a calculation with all the electrons."}, "notes": ["A Bader charge is not an oxidation state: in a salt it's usually smaller, and in an alloy it also counts how the atoms share the space.", "Our own script averages the atoms' charges, and gives any maximum of the density on a bond between two like atoms of a non-metal or metalloid to those atoms.", "Electrons between the atoms, as in an electride, count as an atom's unless the density has a maximum there.", "The values leave out spin–orbit coupling."], "caution": "The crystal's structure or ground state is in some doubt; see the notes after the results.", "structure": {"cell": {"a": 9.958}, "sites": [["Ba", "8c", 0.25, 0.25, 0.25], ["Sc", "4a", 0, 0, 0], ["Hf", "4b", 0.5, 0.5, 0.5], ["S", "24e", 0.2507, 0, 0]], "relaxed_in": "r²SCAN+rVV10", "starting_structure": "a calculated one from the Alexandria database"}, "values": {"mean_charges_e": {"Ba": 1.57, "Sc": 1.86, "Hf": 2.26, "S": -1.21}, "mean_basin_volumes_Å3": {"Ba": 27.5, "Sc": 9.4, "Hf": 11.6, "S": 28.5}}, "ground_state": {"method": "r²SCAN+rVV10", "program": "our DFT code", "energy_above_hull_meV_per_atom": 87, "magnetic_order": "none", "kind_of_order_is_decided_in_this_method": false}, "notes_on_the_results": {"notes": ["The remaining notes are on the crystal's structure and ground state.", "The magnetic order is undecided, since the lowest states are too close to rank with confidence."]}, "run_times": {"this_property": ["Our DFT code, r²SCAN+rVV10 single point with Bader charges (10 atoms, 7×7×7 k-mesh): 25 s on 4 vCPUs (AMD EPYC)."]}}